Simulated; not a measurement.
{"formula": "Na3Sc2PuS6", "space_group": "C2/m", "property": "relaxed structure and formation energy", "method": {"name": "r²SCAN", "program": "dft", "known_error": "On compounds of Pa to Cm in our tests, with or without rVV10, it missed over 50 measured formation enthalpies by 0.07 to 0.08 eV per atom and 147 volumes by 2.2% on average."}, "notes": ["A learned potential took the relaxation's first steps, and DFT finished it. No distortion of lower symmetry was looked for, except any that an order of spins or orbitals brings, so the crystal may be unstable against one.", "The values with spin–orbit coupling rest on a further run, with no atom moved and the spins started along c. All the others leave it out. With Pa to Cm we haven't tested the coupling's effect on the formation energy against measurement, and it can differ much between functionals and between programs.", "The hull is built from a list of measured and predicted phases of these elements, in the same method. Most of those were relaxed by a learned potential and then loosely by DFT, which in a few left the potential's cell as it was.", "In our tests the cohesive energies of 22 transition metals missed by 0.4 eV per atom on average, and a compound carries its elements' errors in proportion.", "In our tests the cohesive energies of Th to Cm missed by up to 1 eV per atom.", "The density takes Pu's mass number as 244.", "A label such as Na1 counts that element's sites, in the structure's order.", "The formation energy is relative to bcc Na, hcp Sc (ferromagnetic in r²SCAN, unlike the real metal; the moments lower that metal by about 40 meV per Sc atom), distorted δ-Pu (not its usual form, antiferromagnetic in r²SCAN, unlike the real metal) and orthorhombic S₈.", "Our list of phases has no other structure of this formula, so none was compared.", "A partly filled 5f shell has several states in r²SCAN, and a calculation can end in one that is up to 0.1 eV per atom above the lowest, with another gap and another ranking of the magnetic orders.", "The moments on plutonium are the spins alone, without the orbital moment, which opposes the spin and is usually as large or larger. The real moments on plutonium, and their order, may be quite different, or they may vanish. With five 5f electrons plutonium's real moment is about 1 μB at most, and with six it is zero, so a larger spin here doesn't mean a larger real moment.", "Plutonium has no stable isotope, so this crystal is radioactive.", "With spin–orbit coupling a gap in r²SCAN is usually too narrow, so it needn't be nearer the real one than the gap without.", "r²SCAN can choose the wrong magnetic order, or give one to a crystal that really has none."], "caution": "Some of these results are doubtful; see the notes after them.", "structure": {"cell": {"a": 6.723, "b": 11.604, "c": 6.948, "beta": 108.87}, "sites": [["Na", "2a", 0, 0, 0], ["Na", "4g", 0, 0.335, 0], ["Sc", "4h", 0, 0.1669, 0.5], ["Pu", "2d", 0, 0.5, 0.5], ["S", "4i", 0.2231, 0, 0.7222], ["S", "8j", 0.2495, 0.3248, 0.7207]], "relaxed_in": "r²SCAN", "before_relaxation": {"source": "a calculated one from the Alexandria database", "space_group": "C2/m", "cell": {"a": 6.702, "b": 11.615, "c": 6.993, "beta": 108.7}, "sites": [["Na", "2a", 0, 0, 0], ["Na", "4g", 0, 0.335, 0], ["Sc", "4h", 0, 0.167, 0.5], ["Pu", "2d", 0, 0.5, 0.5], ["S", "4i", 0.2255, 0, 0.7199], ["S", "8j", 0.2471, 0.3261, 0.7191]]}}, "values": {"formation_energy_eV_per_atom": -1.978, "energy_above_hull_meV_per_atom": 13, "cohesive_energy_eV_per_atom": 4.67, "band_gap_eV": 0.95, "gap_is_direct": true, "least_direct_gap_eV": 0.95, "density_g_per_cm3": 3.85, "volume_Å3_per_atom": 21.37, "magnetic_order": "antiferromagnetic", "kind_of_order_is_decided_in_this_method": false, "net_moment_μB_per_formula_unit": 0.0, "formation_energy_with_spin_orbit_eV_per_atom": -1.973, "band_gap_with_spin_orbit_eV": 0.81, "dimensions_of_bonding": 3, "is_polar": false, "nearest_neighbours_Å": {"Sc–S": 2.62, "Pu–S": 2.76, "Na–S": 2.8}, "neighbours": {"Na1": "6 S (2 at 2.80 and 4 at 2.94 Å) [NaS₆ octahedron, angles 82 to 98°]", "Na2": "6 S (2 at 2.81, 2 at 2.92 and 2 at 2.95 Å) [NaS₆ octahedron, angles 82 to 98°]", "Sc": "6 S at 2.62 Å [ScS₆ octahedron, angles 85 to 92°]", "Pu": "6 S (4 at 2.76 and 2 at 2.78 Å) [PuS₆ octahedron, angles 85 to 95°]", "S1": "2 Sc at 2.62 Å, 1 Pu at 2.78 Å and 3 Na (1 at 2.80 and 2 at 2.92 Å)", "S2": "2 Sc at 2.62 Å, 1 Pu at 2.76 Å and 3 Na (1 at 2.81, 1 at 2.94 and 1 at 2.95 Å)"}, "shortest_distances_of_other_pairs_Å": {"Na–Na": 3.83, "Sc–Pu": 3.86, "Sc–Sc": 3.87, "Na–Pu": 3.97, "Na–Sc": 3.98}, "lowest_mixture_of_other_formulas": [{"formula": "NaScS2", "space_group": "R-3m", "share_of_atoms": 0.667, "formation_energy_eV_per_atom": -2.018, "structure_is_from": "the Materials Project"}, {"formula": "NaPuS2", "space_group": "R-3m", "share_of_atoms": 0.333, "formation_energy_eV_per_atom": -1.938, "structure_is_by_analogy": true}], "energy_above_that_mixture_meV_per_atom": 13}, "notes_on_the_results": {"notes": ["Through its 6 S, each Na shares edges with 6 Na, 4 Sc and 2 Pu, and corners with 4 Sc and 2 Pu. Through its 6 S, Sc shares edges with 6 Na, 3 Sc and 3 Pu, and corners with 6 Na. Through its 6 S, Pu shares edges with 6 Na and 6 Sc, and corners with 6 Na.", "The magnetic order is undecided, since the lowest states are too close to rank with confidence.", "Its gap is called direct or indirect in the zone of the magnetic cell, which is twice as large as the crystal's primitive cell and folds its bands. r²SCAN puts the filled 5f levels of plutonium too high and the empty ones too low, so the real gap may be much wider than r²SCAN's."]}, "run_times": {"relaxation_and_ground_state": ["The learned potential PET-OMat, first guess at the structure, which DFT may not use (12 atoms): 11 s on 4 vCPUs (AMD EPYC).", "r²SCAN single point, 3 runs (12 atoms, spin-polarised): from 23 s (36 k-points) to 64 s (4×4×4 k-mesh, light settings) on 4 vCPUs, summing to 2.4 min.", "r²SCAN single point, 9 runs (spin-polarised): from 14 s (24 atoms, 30 k-points, light settings) to 10 min (24 atoms, 90 k-points) on 16 vCPUs, summing to 14 min.", "r²SCAN relaxation, 2 runs (spin-polarised): 1.8 min (12 atoms, 90 k-points, 6 steps) and 3.5 min (24 atoms, 48 k-points, 2 steps) on 16 vCPUs (Intel Xeon).", "r²SCAN single point with band energies, 3 runs (24 atoms, spin-polarised): from 5.2 min (32 k-points, bands at 14 k-points) to 11 min (90 k-points, bands at 156 k-points) on 16 vCPUs (Intel Xeon), summing to 24 min.", "r²SCAN+SOC single point with band energies, 2 runs (24 atoms, 32 k-points): 9.9 min (bands at 14 k-points) and 41 min (with a search for the band edges over many further k-points) on 16 vCPUs (Intel Xeon).", "Together these used 26 vCPU-hours."]}}